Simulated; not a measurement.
{"formula": "AcNiRhO6", "space_group": "P312", "property": "effective masses", "method": {"name": "r²SCAN+U without spin–orbit coupling or phonons, as the bare bands' conductivity masses, averaged over each edge's carriers at 300 K", "program": "The DFT code and BoltzTraP2 26.3.1"}, "notes": ["A carrier's mass is the harmonic mean over directions.", "The distance to the next band is the least at one k-point, among the states within 0.1 eV of the edge.", "Spin–orbit coupling on its heavy atoms can change the masses markedly.", "The moments are held in their order, which a real crystal may have lost at 300 K. Another order, even of nearly the same energy, can halve or double a heavy mass.", "Values are capped at 50 mₑ. A heavier mass is only rough, and the interpolation's noise can make it far too light.", "These masses can depend strongly on the U, and with the same U two codes differed by a quarter in one of our tests. Real carriers in such a crystal may hop as small polarons, which are left out.", "The remaining notes are on the crystal's structure and ground state.", "The magnetic orders were compared without spin–orbit coupling, which is strong on Rh, and can change which is lowest.", "r²SCAN+U can choose the wrong magnetic order, or give one to a crystal that really has none."], "caution": "Some of these results are doubtful; see the notes after them.", "structure": {"cell": {"a": 5.045, "c": 5.356}, "sites": [["Ni", "1a", 0, 0, 0], ["Rh", "1c", "1/3", "2/3", 0], ["Ac", "1f", "2/3", "1/3", 0.5], ["O", "6l", 0.0405, 0.3211, 0.1989]], "relaxed_in": "r²SCAN+U (U = 2.4 eV on Ni)", "starting_structure": "a calculated one from the Alexandria database"}, "values": {"electron_mass_mₑ": 9.7, "electron_masses_by_direction_mₑ": {"in the ab plane": 6.8, "along c": "over 50"}, "electron_density_of_states_mass_mₑ": 11, "effective_density_of_conduction_states_at_300_K_per_cm3": 9.1e+20, "distance_to_the_next_conduction_band_of_its_spin_eV": 0.0, "hole_mass_mₑ": 8.1, "hole_masses_by_direction_mₑ": {"in the ab plane": 5.6, "along c": "over 50"}, "hole_density_of_states_mass_mₑ": 9.8, "effective_density_of_valence_states_at_300_K_per_cm3": 7.7e+20, "distance_to_the_next_valence_band_of_its_spin_eV": 0.36}, "ground_state": {"method": "r²SCAN+U", "program": "dft", "energy_above_hull_meV_per_atom": 81, "magnetic_order": "antiferromagnetic"}, "notes_on_the_results": {"notes": ["Electrons: 6.85 mₑ in the ab plane and over 55 along c, with a harmonic mean of 9.67. Their density-of-states mass, with all bands and valleys, is 11.0 mₑ. At the edge's own wavevector, the next band of its spin lies 0.01 eV higher. Among the states within 0.1 eV of the edge, that vertical distance falls to zero.", "Holes: 5.58 mₑ in the ab plane and 87 along c, with a harmonic mean of 8.10. Their density-of-states mass, with all bands and valleys, is 9.77 mₑ. At the edge's own wavevector, the next band of its spin lies 0.50 eV lower. Among the states within 0.1 eV of the edge, that vertical distance falls to about 0.36 eV.", "The gap of these bands, 0.46 eV, is well under HSE06's, 1.61, but HSE06 can overstate the gaps of such compounds, so either may be the nearer.", "The real crystal may be a metal, without these band edges.", "The magnetic cell is twice as large as the crystal's primitive cell. That folds the bands, so the next band can be the same one, brought from another wavevector.", "The remaining notes are on the crystal's structure and ground state.", "The crystal has moments on Rh, which has no U, and in our tests on such compounds the gap in r²SCAN+U was typically a third of HSE06's."], "on_the_method": {"known_error": "We have no test on magnets or on bands as narrow as its electrons' and holes', whose masses depend strongly on the functional and the U, and whose real carriers often hop as small polarons."}}, "run_times": {"this_property": ["r²SCAN+U single point with band energies, 5 runs (18 atoms, 256 k-points, spin-polarised): from 38 s (bands at 1 k-point) to 3.4 min (bands at 320 k-points) on 16 vCPUs, summing to 8.9 min.", "BoltzTraP2, band interpolation and Boltzmann transport (18 atoms, 10 bands, 141 irreducible k-points): 5 s on 4 vCPUs (AMD EPYC).", "Together these used 2.4 vCPU-hours."]}}